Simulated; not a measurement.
{"formula": "ZrPdAgZn", "space_group": "F-43m", "property": "optical response and colour of a metal", "method": {"name": "r²SCAN", "program": "dft", "known_error": "In our tests on 21 metals, its reflectance near 633 nm missed the measured one by 4 percentage points in the median, but by 19 to 28 in copper, TiN and AuAl₂, and in an earlier test by 38 in VN."}, "notes": ["The spectrum is that of independent particles, without local fields or spin–orbit coupling. The free electrons' damping isn't calculated, but taken as 0.1 eV. The transitions between bands are smeared by 0.1 eV, and their lifetimes, which would smooth peaks and dips, are left out.", "A reflectance is a flat surface's at normal incidence, and the colour is that of its mirror reflection in daylight. They and ε are means over polarisations. The film is free-standing and has that mean ε, and the sunlight is AM1.5G. The sphere is far smaller than the wavelength, and a value for a range is a mean over photon energy. The dip is the lowest clear local minimum from 390 to 750 nm, and its place is only rough.", "r²SCAN puts the filled d bands of Ag too high, so any transitions from them begin too low, in a true metal by some tenths of an eV.", "The lowest plasmon is taken as the first energy at which ε₁ rises through zero with an ε₂ under 2, or under 5 if that zero is sharp. The strongest peak of energy loss can lie far higher. Over 8 eV ε₁ often grazes zero, so the plasmon can be many eV wide, and another zero could have counted. Its energy hasn't been tested against measurement."], "structure": {"cell": {"a": 6.475}, "sites": [["Zr", "4a", 0, 0, 0], ["Pd", "4c", 0.25, 0.25, 0.25], ["Ag", "4d", 0.75, 0.75, 0.75], ["Zn", "4b", 0.5, 0.5, 0.5]], "relaxed_in": "r²SCAN", "starting_structure": "a calculated one from the Open Quantum Materials Database"}, "values": {"unscreened_plasma_energy_of_free_electrons_eV": 4.54, "lowest_plasmon_eV": 12.34, "interband_onset_eV": null, "reflectance_percent": {"450 nm": 38, "550 nm": 46, "633 nm": 39, "650 nm": 39}, "permittivity_at_633_nm": {"ε1": 2.8, "ε2": 11}, "dip_in_reflectance": {"wavelength_nm": 430, "reflectance_percent": 37}, "interband_ε2": {"0.5 eV": 102, "0.75 eV": 46, "1 eV": 24, "1.25 eV": 15, "1.5 eV": 12, "2 eV": 11, "3 eV": 10, "5 eV": 12}, "colour_CIELAB": {"L*": 72, "a*": -4, "b*": 6, "C*": 7}, "sunlight_absorbed_by_an_opaque_piece_percent": 43, "daylight_through_a_10_nm_film_percent": 35, "absorption_of_a_small_sphere_in_water_um2_per_um3": {"400 to 700 nm": 18, "700 to 1350 nm": 8.6}, "mean_interband_ε2_from_800_to_2500_nm": 34}, "ground_state": {"method": "r²SCAN", "program": "dft", "energy_above_hull_meV_per_atom": 100, "magnetic_order": "none"}, "notes_on_the_results": {"notes": ["The mean ε₁ first rises through zero at 1.84 eV, but with an ε₂ of 9.5 that is too damped to count as a plasmon. The lowest zero that is sharp, or has little loss, is the plasmon at 12.34 eV.", "Up to 8 eV, the mean ε₂ of the transitions between bands has local peaks of 14 at 2.2 eV and 15 at 3.3 eV. It is already over 1 at 0.3 eV, the lowest energy that is looked at, so no onset is given. A clear window, in which it stays under 1 just above the plasmon, is looked for only where the plasmon lies under 5 eV.", "Between 0.5 and 5 eV, a small sphere of it in water absorbs with its most prominent peak at 1.79 eV, where its cross-section for each volume is 19 μm² per μm³ and ε is −1.3 + 9.6i. By 5 eV that cross-section has risen further, to 43. The sphere's plasmon needs ε₁ near −3.5 and a small ε₂."]}, "run_times": {"this_property": ["r²SCAN single point with independent-particle optics (4 atoms, 1,024 k-points, 63 bands, k·p interpolation between the k-points): 25 s on 4 vCPUs (AMD EPYC)."]}}